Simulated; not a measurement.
{"formula": "La4Mg3Ag", "space_group": "P4/mmm", "property": "magnetic ground state among collinear orders", "method": {"name": "r²SCAN", "program": "dft", "known_error": "On metals with no moment on V to Ni or in an f shell in our tests, it told rightly whether a magnet has a net moment or is an antiferromagnet in 4 of 7, gave moments to 7 of 18 that have no magnetic order, and made weak magnets' moments several times too large. Its competing phases and elements may have used any of our builds. Put on one zero, their energies agreed within 0.13 meV per atom in nine of ten, but about one magnetic run in fifty ended in another state."}, "notes": ["The moments are spins alone, and a site's is that within a sphere whose radius is about 0.4 of its atom's shortest bond.", "A label such as La1 counts that element's sites, in the structure's order.", "The polarisation is averaged over about 0.1 eV."], "caution": "Some of these results are doubtful; see the notes after them.", "values": {"magnetic_order": "ferrimagnetic", "kind_of_order_is_decided_in_this_method": false, "net_moment_μB_per_formula_unit": 0.05, "magnetisation_T": 0.002, "site_moments_μB": {"La1": -0.05, "La2": 0.06}, "spin_polarisation_at_fermi_level_percent": 1, "list_of_orders": [{"order": "weak moments", "energy_meV_per_magnetic_atom": 0}, {"order": "no moments", "energy_meV_per_magnetic_atom": 0.5}]}, "structure": {"cell": {"a": 3.944, "c": 15.671}, "sites": [["La", "2g", 0, 0, 0.1285], ["La", "2g", 0, 0, 0.3842], ["Mg", "1c", 0.5, 0.5, 0], ["Mg", "2h", 0.5, 0.5, 0.2537], ["Ag", "1d", 0.5, 0.5, 0.5]], "relaxed_in": "r²SCAN", "starting_structure": "a calculated one from the Alexandria database"}, "ground_state": {"method": "r²SCAN", "program": "dft", "energy_above_hull_meV_per_atom": 10}, "notes_on_the_results": {"notes": ["By their coarse meshes of k-points, the list's energies can be several meV off.", "The magnetic order is undecided, since the lowest states are too close to rank with confidence. The values are for one of them. Spins are parallel out to 3.94 Å, and opposed in all of the La1–La2 pairs at 4.01 Å and in none of the La1–La1 pairs at 4.03 Å. DFT often gives a metal weak moments that the real one lacks, so this one's may not be real.", "No state is clearly lower than this one, of those found from seven collinear starts. The list's distances and energies, per La, are from rougher runs with fewer k-points, on the structure relaxed from parallel spins. With the full k-points, and relaxed only where that promised a gain, the best other state whose large spins aren't parallel, which has no moments, lies 0.4 meV per La higher. One rougher run, whose opposed spins are slight within the atomic spheres, ended 1.5 meV per La below parallel spins, and isn't counted among the other states."]}}